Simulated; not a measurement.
{"formula": "Zr6Ni16Al7", "space_group": "Fm-3m", "property": "optical response and colour of a metal", "method": {"name": "r²SCAN", "program": "dft", "known_error": "In our tests on 21 metals, its reflectance near 633 nm missed the measured one by 4 percentage points in the median, but by 19 to 28 in copper, TiN and AuAl₂, and in an earlier test by 38 in VN."}, "notes": ["The spectrum is that of independent particles, without local fields or spin–orbit coupling. The free electrons' damping isn't calculated, but taken as 0.1 eV. The transitions between bands are smeared by 0.1 eV, and their lifetimes, which would smooth peaks and dips, are left out.", "A reflectance is a flat surface's at normal incidence, and the colour is that of its mirror reflection in daylight. They and ε are means over polarisations. The film is free-standing and has that mean ε, and the sunlight is AM1.5G. The sphere is far smaller than the wavelength, and a value for a range is a mean over photon energy.", "The lowest plasmon is taken as the first energy at which ε₁ rises through zero with an ε₂ under 2, or under 5 if that zero is sharp. The strongest peak of energy loss can lie far higher. Over 8 eV ε₁ often grazes zero, so the plasmon can be many eV wide, and another zero could have counted. Its energy hasn't been tested against measurement."], "structure": {"cell": {"a": 11.611}, "sites": [["Zr", "24e", 0.2918, 0, 0], ["Ni", "32f", 0.1209, 0.1209, 0.1209], ["Ni", "32f", 0.3303, 0.3303, 0.3303], ["Al", "4a", 0, 0, 0], ["Al", "24d", 0, 0.25, 0.25]], "relaxed_in": "r²SCAN", "starting_structure": "a calculated one from the Alexandria database"}, "values": {"unscreened_plasma_energy_of_free_electrons_eV": 2.33, "lowest_plasmon_eV": 16.13, "interband_onset_eV": null, "reflectance_percent": {"450 nm": 55, "550 nm": 56, "633 nm": 62, "650 nm": 61}, "permittivity_at_633_nm": {"ε1": -5.5, "ε2": 25}, "interband_ε2": {"0.5 eV": 146, "0.75 eV": 57, "1 eV": 34, "1.25 eV": 27, "1.5 eV": 25, "2 eV": 24, "3 eV": 14, "5 eV": 7.6}, "plasmonic_quality_−ε1/ε2_at_633_nm": 0.22, "colour_CIELAB": {"L*": 81, "a*": 2, "b*": 2, "C*": 3}, "sunlight_absorbed_by_an_opaque_piece_percent": 38, "daylight_through_a_10_nm_film_percent": 22, "absorption_of_a_small_sphere_in_water_um2_per_um3": {"400 to 700 nm": 15, "700 to 1350 nm": 5.2}, "mean_interband_ε2_from_800_to_2500_nm": 48}, "ground_state": {"method": "r²SCAN", "program": "dft", "energy_above_hull_meV_per_atom": 0, "magnetic_order": "none"}, "notes_on_the_results": {"notes": ["The mean ε₁ first rises through zero at 0.30 eV, but with an ε₂ of 216 that is too damped to count as a plasmon. The lowest zero that is sharp, or has little loss, is the plasmon at 16.13 eV.", "The mean ε₂ of the transitions between bands is already over 1 at 0.3 eV, the lowest energy that is looked at, so no onset is given. A clear window, in which it stays under 1 just above the plasmon, is looked for only where the plasmon lies under 5 eV.", "The absorption of a small sphere of it in water has no strong, clear peak between 0.5 and 5 eV, but rises to 71 μm² per μm³ by 5 eV. The sphere's plasmon needs ε₁ near −3.5 and a small ε₂."]}, "run_times": {"this_property": ["r²SCAN single point with independent-particle optics (29 atoms, 6×6×6 k-mesh, 424 bands, k·p interpolation between the k-points): 4.9 min on 4 vCPUs (Intel Xeon)."]}}